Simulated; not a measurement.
{"formula": "CrTiNbO6", "space_group": "P4_2nm", "property": "dielectric response", "method": {"name": "r²SCAN+U (U = 1 eV on Cr and 1.4 eV on Ti) finite displacements for the vibrations and the Born charges, by forces and Berry phases, and HSE06 perturbation theory for the electronic permittivity, at 0 K, in its magnetic order and averaged over that order's domains", "program": "dft", "known_error": "In our tests of this method on magnetic insulators in which HSE06 gave a value, most of them with a U, the electronic permittivity was typically 5% from the measured one (12 crystals, whose mean errors reached 10%), and the static one typically 7% (15, many measured at room temperature, whose mean errors reached 21%)."}, "notes": ["Perturbation theory here doesn't take r²SCAN with spin, so the electronic permittivity is HSE06's, on the same structure.", "The indices and the reflectance, at normal incidence, hold well below the gap and above the vibrations, and the polarisability is by Clausius and Mossotti's relation. A single permittivity is a mean over directions, and the single index and the reflectance follow from the mean electronic permittivity. The principal indices are listed lowest first, and the birefringence is their spread.", "Tensors have x along a and y in the plane of a and b, and a Born tensor is that of the atom at its site's listed position, with a row for each direction of the field. An element's sites are numbered in the structure's order.", "The listed frequencies are harmonic, at Γ and transverse, with each degenerate set given once, and a negative one is imaginary. Stability away from Γ wasn't calculated.", "The remaining notes are on the crystal's structure and ground state.", "In our tests on oxides, the gap in r²SCAN with a U missed measured ones by 0.5 eV on average, and was about as often too wide as too narrow.", "r²SCAN+U can choose the wrong magnetic order, or give one to a crystal that really has none."], "values": {"static_permittivity": null, "electronic_permittivity": 5.71, "ionic_permittivity": null, "refractive_index": 2.39, "principal_refractive_indices": [2.331, 2.331, 2.503], "birefringence": 0.173, "reflectance_below_the_gap": 0.168, "electronic_polarisability_Å3_per_formula_unit": 14.1, "static_permittivity_tensor": null, "electronic_permittivity_tensor": [[5.43, 0, 0], [0, 5.43, 0], [0, 0, 6.27]], "born_charges_e": [{"site": "Cr", "mean": 3.57, "tensor": [[3.34, -0.68, 0], [-0.68, 3.34, 0], [0, 0, 4.02]]}, {"site": "Ti", "mean": 6.42, "tensor": [[6.01, -0.9, 0], [-0.9, 6.01, 0], [0, 0, 7.24]]}, {"site": "Nb", "mean": 7.74, "tensor": [[7.24, -0.91, 0], [-0.91, 7.24, 0], [0, 0, 8.73]]}, {"site": "O1", "mean": -2.99, "tensor": [[-3.02, -1.83, 0.44], [-1.83, -3.02, 0.44], [0.31, 0.31, -2.91]]}, {"site": "O2", "mean": -2.92, "tensor": [[-2.43, -1.21, 0.21], [-1.21, -2.43, 0.21], [0.11, 0.11, -3.9]]}, {"site": "O3", "mean": -2.96, "tensor": [[-2.85, -1.68, -0.56], [-1.68, -2.85, -0.56], [-0.4, -0.4, -3.18]]}], "infrared_active_frequencies_cm-1": [-57, 178, 217, 235, 264, 282, 309, 334, 350, 362, 386, 394, 453, 473, 487, 515, 518, 523, 551, 617, 692, 788], "permittivity_that_each_adds": null, "other_optical_frequencies_cm-1": [144, 174, 218, 246, 304, 355, 361, 380, 425, 427, 552, 607, 682, 730, 826], "highest_polar_longitudinal_frequency_cm-1": 817}, "structure": {"cell": {"a": 4.634, "c": 8.995}, "sites": [["Cr", "2a", 0, 0, 0], ["Ti", "2a", 0, 0, 0.3311], ["Nb", "2a", 0, 0, 0.667], ["O", "4c", 0.1943, 0.1943, 0.1685], ["O", "4c", 0.1951, 0.1951, 0.499], ["O", "4c", 0.1984, 0.1984, 0.8318]], "relaxed_in": "r²SCAN+U (U = 1 eV on Cr and 1.4 eV on Ti)", "starting_structure": "a calculated one from the Materials Project"}, "ground_state": {"method": "r²SCAN+U", "program": "dft", "energy_above_hull_meV_per_atom": 7, "magnetic_order": "antiferromagnetic"}, "notes_on_the_results": {"notes": ["The static permittivity is too unsure to count as a result. A vibration at Γ is imaginary, at 57i cm⁻¹, so in r²SCAN+U the crystal would distort, unless zero-point motion or heat holds it. The ions' response holds only at a minimum. Moving the atoms along the vibration at 57i cm⁻¹ would lower the space group to Cm or Pc, or further, depending on how its components are combined. From the electrons and the real vibrations alone, the static permittivity would be 42.1 in the plane of a and b and 61.6 along c, with a mean of 48.6. That leaves out a polar vibration that came out imaginary or at zero, so a real crystal's value may be far higher for a field along that vibration's dipole.", "The lowest optical vibration's kinetic energy is 62% Nb and 37% Ti, and the highest one's 97% O.", "For comparison, the crystal was relaxed again and calculated wholly in PBEsol, with a U of 2.8 eV on Cr. Its volume there is 0.9% smaller. Its gap on the k-mesh is then 1.76 eV. That gives a mean electronic permittivity of 7.32 and no firm static one, with the lowest vibration at 62i cm⁻¹. That relaxation, and any run in PBEsol with phonons or Berry phases, count in this record's times, but not in its values."]}, "run_times": {"this_property": ["r²SCAN+U finite-difference Γ-point phonons with their ground state (36 atoms, 54 k-points, spin-polarised): 28 min on 16 vCPUs (AMD EPYC).", "r²SCAN+U single point with Berry-phase polarisation, 55 runs (36 atoms, 112 k-points, spin-polarised): 41 s to 5.0 min each on 16 vCPUs, summing to 95 min.", "HSE06 single point (36 atoms, 12 k-points, spin-polarised): 50 s on 16 vCPUs (AMD EPYC).", "HSE06 DFPT permittivity and Born charges with their ground state (36 atoms, 12 k-points, further k-points of its own for the field's response, spin-polarised): 10 min on 32 vCPUs (AMD EPYC).", "PBEsol+U single point (36 atoms, 24 k-points, spin-polarised): 24 s on 4 vCPUs (AMD EPYC).", "PBEsol+U single point (36 atoms, 108 k-points, spin-polarised): 29 s on 16 vCPUs (AMD EPYC).", "PBEsol+U relaxation (36 atoms, 24 k-points, spin-polarised, 6 steps): 27 s on 16 vCPUs (AMD EPYC).", "PBEsol+U single point with band energies, 3 runs (36 atoms, 108 k-points, spin-polarised): from 60 s (bands at 58 k-points) to 77 s (bands at 67 k-points) on 16 vCPUs (AMD EPYC), summing to 3.3 min.", "PBEsol+U DFPT Γ-point phonons, permittivity and Born charges with their ground state (36 atoms, 54 k-points, further k-points of its own for the field's response, spin-polarised): 7.7 min on 16 vCPUs (Intel Xeon).", "Together these used 42 vCPU-hours."]}}